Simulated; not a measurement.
{"formula": "Ti2N", "space_group": "P4_2/mnm", "property": "surface energy and work function", "of": {"face": "(0 0 1)", "termination": "Ti2N, with Ti2N at 1.51 Å beneath it as cut"}, "method": {"name": "r²SCAN on a slab", "program": "dft", "known_error": "In our r²SCAN tests, work functions were 0.2 eV too low on average and up to 0.7 (37 faces of 16 crystals), and five elements' mean surface energies within 21% of measurement; compounds' are untested."}, "notes": ["The surface stress is rough: in our test on one face of a metal, it went from 0.8 to 1.9 N/m with the mesh and the thickness.", "The cut breaks 49.3 Ti–Ti (2.93 to 3.02 Å) and 16.4 Ti–N (2.07 Å) bonds per nm², for the two new faces together.", "The slab is bare and stoichiometric. A learned potential (PET-OMat) chose its cut and starting positions, from which r²SCAN relaxed it. A reconstruction may have been missed, and no other thickness was tried."], "values": {"surface_energy_J_per_m2": 2.93, "work_function_eV": 3.14, "tensile_surface_stress_averaged_over_directions_N_per_m": 0.2, "outer_atoms_move_out_from_slab_middle_A": {"Ti": -0.11, "N": -0.05}}, "structure": {"cell": {"a": 4.936, "c": 3.022}, "sites": [["Ti", "4f", 0.2968, 0.2968, 0], ["N", "2a", 0, 0, 0]], "relaxed_in": "r²SCAN", "starting_structure": "a measured one from the Crystallography Open Database", "slab": {"atoms": 30, "thickness_A": 15.1, "surface_cell": {"a": 4.94, "b": 4.94, "gamma": 90.0}}}, "ground_state": {"method": "r²SCAN", "program": "dft", "energy_above_hull_meV_per_atom": 0, "magnetic_order": "none"}, "notes_on_the_results": {"notes": ["Another cut of this face gives 3.02 J/m²."]}, "run_times": {"this_property": ["The learned potential PET-OMat, first guess at the structure, which DFT may not use (6 atoms): 9 s on 4 vCPUs (AMD EPYC).", "The learned potential PET-OMat, screening and relaxations of candidate slabs, 4 runs (at most 112 atoms): from 27 s (1 face) to 2.8 min (12 faces) on 16 vCPUs, summing to 4.5 min.", "r²SCAN relaxation in a fixed cell, 4 runs (cell with vacuum): from 82 s (30 atoms, 64 k-points, 4 steps) to 9.0 min (60 atoms, 32 k-points, 5 steps) on 16 vCPUs (AMD EPYC), summing to 15 min.", "r²SCAN single point, 5 runs: from 27 s (12 atoms, 1,452 k-points) to 4.5 min (60 atoms, 66 k-points, cell with vacuum) on 16 vCPUs, summing to 6.9 min.", "r²SCAN single point, 3 runs (6 atoms): from 7 s (2,662 k-points) to 19 s (2,736 k-points) on 4 vCPUs (AMD EPYC), summing to 38 s.", "Together these used 7.1 vCPU-hours.", "These runs were for 4 cuts of its faces together."]}}